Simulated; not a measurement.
{"formula": "Zr5Sn3", "space_group": "P6_3/mcm", "property": "vacancy", "of": {"defect": "Sn vacancy", "charge": 0}, "method": {"name": "r²SCAN supercell, relaxed in a fixed cell", "program": "dft", "known_error": "In 25 pure metals the vacancy's energy was 0.3 eV from the measured one on average and up to 1.1 eV off; no alloy or metallic compound was checked, and of magnetic compounds only two oxides, whose O vacancies were 0.3 and 0.9 eV too high."}, "notes": ["It is in a supercell of 48 atoms that repeats every 10.3 Å.", "In the compound the chemical potential of Sn is at most its element's, and wherever it is lower, the vacancy costs less by as much.", "The values leave out spin–orbit coupling."], "caution": "Some of these results are doubtful; see the notes after them.", "structure": {"cell": {"a": 8.521, "c": 5.795}, "sites": [["Zr", "4d", "1/3", "2/3", 0], ["Zr", "6g", 0.2484, 0, 0.25], ["Sn", "6g", 0.6089, 0, 0.25]], "relaxed_in": "r²SCAN", "starting_structure": "a calculated one from the Materials Project"}, "values": {"formation_energy_with_its_atom_put_in_its_element_eV": 4.03, "the_same_with_no_atom_moved_eV": 4.26, "element_as": "grey Sn (space group Fd-3m)", "change_of_net_moment_muB": null}, "ground_state": {"method": "r²SCAN", "program": "dft", "energy_above_hull_meV_per_atom": 0, "magnetic_order": "none"}, "notes_on_the_results": {"notes": ["Relaxing moves the nearest atoms: 9 Zr by between 0.14 Å inwards and 0.14 Å outwards; 2 Sn by under 0.01 Å.", "A learned potential (PET-OMat) gave DFT its first guess, and found no other low minimum by pushing the atoms around this vacancy.", "It came out with a moment of 1.3 μB, which isn't settled, since r²SCAN gives false moments to some non-magnetic metals."]}, "run_times": {"this_property": ["The learned potential PET-OMat, relaxations of a supercell with a vacancy (47 atoms, 1 defect position): 20 s on 16 vCPUs (Intel Xeon).", "r²SCAN relaxation in a fixed cell, 3 runs (3×3×3 k-mesh, 4 steps): from 48 s (48 atoms) to 4.5 min (47 atoms, spin-polarised) on 16 vCPUs (AMD EPYC), summing to 6.3 min.", "r²SCAN single point, 5 runs: from 18 s (16 atoms, 384 k-points) to 11 min (47 atoms, 128 k-points, spin-polarised) on 16 vCPUs (AMD EPYC), summing to 30 min.", "r²SCAN single point (16 atoms, 81 k-points): 14 s on 4 vCPUs (AMD EPYC).", "Together these used 9.8 vCPU-hours.", "Its runs, timed or not, include those on the perfect crystal, but not any shared ones behind its element's energy."]}}